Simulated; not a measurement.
{"formula": "Y2UPuO8", "space_group": "Pmmm", "property": "relaxed structure and formation energy", "method": {"name": "r²SCAN", "program": "dft", "known_error": "On compounds of Pa to Cm in our tests, with or without rVV10, it missed over 50 measured formation enthalpies by 0.07 to 0.08 eV per atom and 147 volumes by 2.2% on average."}, "notes": ["A learned potential took the relaxation's first steps, and DFT finished it. No distortion of lower symmetry was looked for, except any that an order of spins or orbitals brings, so the crystal may be unstable against one.", "The values with spin–orbit coupling rest on a further run, with no atom moved and the spins started along c. All the others leave it out. With Pa to Cm we haven't tested the coupling's effect on the formation energy against measurement, and it can differ much between functionals and between programs.", "The hull is built from a list of measured and predicted phases of these elements, in the same method. Most of those were relaxed by a learned potential and then loosely by DFT, which in a few left the potential's cell as it was.", "In our tests the cohesive energies of 22 transition metals missed by 0.4 eV per atom on average, and a compound carries its elements' errors in proportion.", "In our tests the cohesive energies of Th to Cm missed by up to 1 eV per atom.", "The density takes Pu's mass number as 244.", "A label such as O1 counts that element's sites, in the structure's order.", "Our list of phases has no other structure of this formula, so none was compared.", "A partly filled 5f shell has several states in r²SCAN, and a calculation can end in one that is up to 0.1 eV per atom above the lowest, with another gap and another ranking of the magnetic orders.", "The moments on plutonium are the spins alone, without the orbital moment, which opposes the spin and is usually as large or larger. The real moments on plutonium, and their order, may be quite different, or they may vanish.", "Uranium and plutonium have no stable isotopes, so this crystal is radioactive.", "Its two gaps alone don't show whether spin–orbit coupling has inverted the bands.", "With spin–orbit coupling a gap in r²SCAN is usually too narrow, unless the bands are inverted, so it needn't be nearer the real one than the gap without.", "r²SCAN can choose the wrong magnetic order, or give one to a crystal that really has none."], "caution": "Some of these results are doubtful; see the notes after them.", "values": {"formation_energy_eV_per_atom": -3.69, "energy_above_hull_meV_per_atom": 11, "cohesive_energy_eV_per_atom": 7.0, "band_gap_eV": 0.71, "gap_is_direct": false, "least_direct_gap_eV": 0.74, "density_g_per_cm3": 8.64, "volume_Å3_per_atom": 12.63, "magnetic_order": "ferromagnetic", "kind_of_order_is_decided_in_this_method": false, "net_moment_μB_per_formula_unit": 4.0, "formation_energy_with_spin_orbit_eV_per_atom": -3.716, "band_gap_with_spin_orbit_eV": 0.3, "dimensions_of_bonding": 3, "is_polar": false, "nearest_neighbours_Å": {"U–O": 2.17, "Pu–O": 2.3, "Y–O": 2.31}, "neighbours": {"Y": "8 O (2 at 2.31, 4 at 2.35 and 2 at 2.37 Å) [YO₈ cube]", "U": "8 O (4 at 2.17 and 4 at 2.26 Å) [UO₈ cube]", "Pu": "8 O (4 at 2.30 and 4 at 2.37 Å) [PuO₈ cube]", "O1": "2 U at 2.26 Å and 2 Y at 2.37 Å", "O2": "2 Pu at 2.30 Å and 2 Y at 2.31 Å", "O3": "1 U at 2.17 Å, 2 Y at 2.35 Å and 1 Pu at 2.37 Å"}, "shortest_distances_of_other_pairs_Å": {"Y–Y": 3.73, "U–Pu": 3.75, "Y–Pu": 3.77, "Y–U": 3.78, "U–U": 3.78, "Pu–Pu": 3.78}, "lowest_mixture_of_other_formulas": [{"formula": "Y2UO6", "space_group": "Immm", "share_of_atoms": 0.75, "formation_energy_eV_per_atom": -3.741, "structure_is_by_analogy": true}, {"formula": "PuO2", "space_group": "Fm-3m", "share_of_atoms": 0.25, "formation_energy_eV_per_atom": -3.581, "structure_is_from": "the Materials Project"}], "energy_above_that_mixture_meV_per_atom": 11}, "structure": {"cell": {"a": 3.784, "b": 5.337, "c": 7.503}, "sites": [["Y", "2q", 0, 0, 0.2513], ["U", "1f", 0.5, 0.5, 0], ["Pu", "1h", 0.5, 0.5, 0.5], ["O", "2m", 0, 0.2678, 0], ["O", "2n", 0, 0.2539, 0.5], ["O", "4v", 0.5, 0.2613, 0.2334]], "relaxed_in": "r²SCAN", "before_relaxation": {"source": "a calculated one from the Alexandria database", "space_group": "P2/m", "cell": {"a": 3.791, "b": 7.57, "c": 5.37, "beta": 90.7}, "sites": [["Y", "2i", 0, 0.2505, 0], ["U", "1g", 0.5, 0, 0.5], ["Pu", "1h", 0.5, 0.5, 0.5], ["O", "2m", 0.0064, 0, 0.2671], ["O", "2n", 0.0057, 0.5, 0.2568], ["O", "4o", 0.4946, 0.2355, 0.7379]]}}, "notes_on_the_results": {"notes": ["Another state ties with parallel spins, which are shown by convention.", "The crystal's relaxation began in space group P2/m with 12 atoms in the primitive cell, and ended within 0.03 Å of the higher symmetry of space group Pmmm.", "Through its 8 O, Y shares edges with 4 Y, 4 U and 4 Pu. Through its 8 O, U shares edges with 8 Y, 2 U and 2 Pu. Through its 8 O, Pu shares edges with 8 Y, 2 U and 2 Pu.", "The formation energy is relative to hcp Y (ferromagnetic in r²SCAN, unlike the real metal; the moments lower that metal by about 40 meV per Y atom), α-U, distorted δ-Pu (not its usual form, antiferromagnetic in r²SCAN, unlike the real metal) and O₂ molecules.", "The magnetic order is undecided, since the lowest states are too close to rank with confidence.", "The band gap is indirect, from the zone-boundary point k = (0.5, 0.5, 0) to the zone-boundary point k = (0.5, 0, 0). Both edges of the gap belong to the majority spin. The least direct gap within one spin lies at the zone-boundary point k = (0.5, 0, 0.5). r²SCAN puts the filled 5f levels of plutonium too high and the empty ones too low, so the real gap may be much wider than r²SCAN's, as it was by 1.5 to 2 eV in our tests of three dioxides. Here k is in the reciprocal axes of the conventional cell.", "A run with spin–orbit coupling can settle in several states, so it was started both afresh and from the saved density of a run without the coupling. The start from the density gives the values with the coupling, since it ended 31 meV per Pu atom below the fresh start, which had no gap, or one under 0.05 eV. These starts can't rule out a still lower state. Each run that read the density was on the DFT code, and its time includes a repeat of the run that saved it."]}, "run_times": {"relaxation_and_ground_state": ["The learned potential PET-OMat, first guess at the structure, which DFT may not use (12 atoms): 7 s on 4 vCPUs (Intel Xeon).", "r²SCAN single point, 14 runs (spin-polarised): from 37 s (12 atoms, 72 k-points) to 2.0 min (12 atoms, 256 k-points) on 4 vCPUs (Intel Xeon), summing to 14 min.", "r²SCAN single point, 2 runs (spin-polarised): 32 s (24 atoms, 120 k-points) and 33 s (48 atoms, 24 k-points, light settings) on 16 vCPUs (Intel Xeon).", "r²SCAN relaxation, 2 runs (spin-polarised): 1.9 min (24 atoms, 60 k-points, 11 steps) and 2.2 min (12 atoms, 120 k-points, 13 steps) on 16 vCPUs (Intel Xeon).", "r²SCAN single point with band energies, 2 runs (12 atoms, 240 k-points, spin-polarised): 44 s (bands at 26 k-points) and 53 s (bands at 165 k-points) on 16 vCPUs (Intel Xeon).", "r²SCAN single point with band energies (12 atoms, 80 k-points, bands at 15 k-points, spin-polarised): 55 s on 4 vCPUs (Intel Xeon).", "r²SCAN+SOC single point with band energies (12 atoms, 80 k-points, bands at 15 k-points): 62 s on 16 vCPUs (Intel Xeon).", "r²SCAN+SOC single point with band energies, 2 runs (12 atoms, 80 k-points): 3.5 min (bands at 15 k-points) and 12 min (with a search for the band edges over many further k-points) on 4 vCPUs (Intel Xeon).", "Together these used 4.2 vCPU-hours."]}}